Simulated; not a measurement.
{"formula": "InPuBr4", "space_group": "C2/c", "property": "relaxed structure and formation energy", "method": {"name": "r²SCAN+rVV10", "program": "dft", "known_error": "On compounds of Pa to Cm in our tests, with or without rVV10, it missed over 50 measured formation enthalpies by 0.07 to 0.08 eV per atom and 147 volumes by 2.2% on average."}, "notes": ["A learned potential took the relaxation's first steps, and DFT finished it. No distortion of lower symmetry was looked for, except any that an order of spins or orbitals brings, so the crystal may be unstable against one.", "The values with spin–orbit coupling rest on a further run, with no atom moved and the spins started along c. All the others leave it out. With Pa to Cm we haven't tested the coupling's effect on the formation energy against measurement, and it can differ much between functionals and between programs.", "The hull is built from a list of measured and predicted phases of these elements, in the same method. Most of those were relaxed by a learned potential and then loosely by DFT, which in a few left the potential's cell as it was.", "In our tests the cohesive energies of Th to Cm missed by up to 1 eV per atom.", "The density takes Pu's mass number as 244.", "A label such as Br1 counts that element's sites, in the structure's order.", "The formation energy is relative to fcc In, distorted δ-Pu (not its usual form, antiferromagnetic in r²SCAN+rVV10, unlike the real metal) and solid Br₂.", "Our list of phases has no other structure of this formula, so none was compared.", "A partly filled 5f shell has several states in r²SCAN, and a calculation can end in one that is up to 0.1 eV per atom above the lowest, with another gap and another ranking of the magnetic orders.", "The moments on plutonium are the spins alone, without the orbital moment, which opposes the spin and is usually as large or larger. The real moments on plutonium, and their order, may be quite different, or they may vanish. With five 5f electrons plutonium's real moment is about 1 μB at most, and with six it is zero, so a larger spin here doesn't mean a larger real moment.", "Plutonium has no stable isotope, so this crystal is radioactive.", "With spin–orbit coupling a gap in r²SCAN+rVV10 is usually too narrow, so it needn't be nearer the real one than the gap without.", "r²SCAN+rVV10 can choose the wrong magnetic order, or give one to a crystal that really has none."], "caution": "Some of these results are doubtful; see the notes after them.", "structure": {"cell": {"a": 9.733, "b": 15.155, "c": 7.235, "beta": 127.01}, "sites": [["In", "4e", 0, 0.1439, 0.25], ["Pu", "4e", 0, 0.5885, 0.25], ["Br", "8f", 0.164, 0.2798, 0.6742], ["Br", "8f", 0.2264, 0.4655, 0.2332]], "relaxed_in": "r²SCAN+rVV10", "before_relaxation": {"source": "a calculated one from the Alexandria database", "space_group": "C2/c", "cell": {"a": 10.07, "b": 15.619, "c": 7.254, "beta": 125.63}, "sites": [["In", "4e", 0, 0.1597, 0.25], ["Pu", "4e", 0, 0.5793, 0.25], ["Br", "8f", 0.1583, 0.2907, 0.6723], ["Br", "8f", 0.2154, 0.4594, 0.229]]}}, "values": {"formation_energy_eV_per_atom": -1.491, "energy_above_hull_meV_per_atom": 47, "cohesive_energy_eV_per_atom": 3.54, "band_gap_eV": 0.87, "gap_is_direct": true, "least_direct_gap_eV": 0.87, "density_g_per_cm3": 5.29, "volume_Å3_per_atom": 35.51, "magnetic_order": "ferromagnetic", "kind_of_order_is_decided_in_this_method": false, "net_moment_μB_per_formula_unit": 5.0, "formation_energy_with_spin_orbit_eV_per_atom": -1.465, "band_gap_with_spin_orbit_eV": 0.76, "dimensions_of_bonding": 3, "is_polar": false, "nearest_neighbours_Å": {"Pu–Br": 2.81, "In–Br": 3.19}, "neighbours": {"In": "8 Br at 3.19 to 3.75 Å", "Pu": "6 Br (2 at 2.81, 2 at 2.91 and 2 at 2.94 Å) [PuBr₆ octahedron, angles 79 to 109°]", "Br1": "1 Pu at 2.81 Å and 2 In at 3.19 and 3.21 Å", "Br2": "2 Pu at 2.91 and 2.94 Å (101° apart) and 2 In at 3.44 and 3.75 Å"}, "lowest_mixture_of_other_formulas": [{"formula": "PuBr3", "space_group": "C2/m", "share_of_atoms": 0.667, "formation_energy_eV_per_atom": -1.936, "structure_is_from": "the Materials Project"}, {"formula": "InBr", "space_group": "Cmcm", "share_of_atoms": 0.333, "formation_energy_eV_per_atom": -0.741, "structure_is_from": "the Materials Project"}], "energy_above_that_mixture_meV_per_atom": 47}, "notes_on_the_results": {"notes": ["The lowest orders that were compared lie within 1 meV per magnetic atom of each other, so in this method the crystal would order only below about 10 K, if at all, unless other pairs of spins couple more strongly.", "Through its 8 Br, In shares edges with 4 In and 4 Pu, and corners with 4 Pu. Through its 6 Br, Pu shares edges with 4 In and 2 Pu, and corners with 4 In.", "The magnetic order is undecided, since the lowest states are too close to rank with confidence.", "The gap depends on the order: in r²SCAN+rVV10 and on the same k-points, another state, with opposed spins and no net moment, has a gap that is 0.15 eV wider.", "The band gap is direct, at a point near k = (0.36, 0, 0.03). Both edges of the gap belong to the majority spin. The conduction bands are as low at Γ, to within 0.01 eV. r²SCAN puts the filled 5f levels of plutonium too high and the empty ones too low, so the real gap may be much wider than r²SCAN's, as it was by 1.5 to 2 eV in our tests of three dioxides. Here k is in the reciprocal axes of the conventional cell."]}, "run_times": {"relaxation_and_ground_state": ["The learned potential PET-OMat, first guess at the structure, which DFT may not use (12 atoms): 9 s on 4 vCPUs (Intel Xeon).", "r²SCAN+rVV10 single point, 2 runs (12 atoms, spin-polarised): 75 s (24 k-points) and 88 s (32 k-points, light settings) on 4 vCPUs.", "r²SCAN+rVV10 single point, 12 runs (spin-polarised): from 22 s (12 atoms, 36 k-points, light settings) to 79 s (12 atoms, 96 k-points) on 16 vCPUs, summing to 8.2 min.", "r²SCAN+rVV10 relaxation, 3 runs (12 atoms, spin-polarised): from 3.1 min (40 k-points, 12 steps) to 5.7 min (90 k-points, 3 steps) on 16 vCPUs, summing to 12 min.", "r²SCAN+rVV10 single point with band energies, 3 runs (12 atoms, spin-polarised): from 31 s (36 k-points, bands at 18 k-points) to 94 s (90 k-points, bands at 37 k-points) on 16 vCPUs, summing to 3.3 min.", "r²SCAN+rVV10+SOC single point with band energies, 2 runs (12 atoms, 36 k-points): 4.8 min (bands at 18 k-points) and 8.8 min (with a search for the band edges over many further k-points) on 16 vCPUs.", "Together these used 10 vCPU-hours."]}}